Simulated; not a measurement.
{"formula": "Sc4Ti2Ge3C3", "space_group": "C2/c", "property": "orbital make-up of the electronic states", "method": {"name": "r²SCAN, with Löwdin's projections of the states", "program": "our DFT code", "known_error": "In our tests on 61 crystals, our DFT code and VASP agreed within 0.05 eV on a centre and 1 point on a share nine times in ten, but another choice of orbitals often changes a share by 10 to 60% of itself, and typically moves a centre by 0.1 eV, or by 0.3 for an early metal's d and 0.7 for a metal's p."}, "notes": ["Our DFT code projects the states on free atoms' orbitals, made orthogonal by Löwdin's method, and our own script averages over energy, so counts and shares are approximate.", "A shell's centre is the mean energy of the middle 80% of its filled states, over all its element's atoms, and its marks are the means around their 10% and 90% points. Its count includes its share of the bonds, so a formally empty shell has one too.", "Energies are from the Fermi level, and states are counted down to −17 eV. A shell may have gaps between its marks, so its centre is a mean and needn't be a level. Weight in a distant band can pull a mark far out, and the centre too.", "Densities of states are of both spins, and are converged to about 5%, except beside narrow peaks and in dips. Those at the Fermi level are averaged over about 0.1 eV, so beside a steep edge they take in its tail.", "The rest of the states lies in shells that aren't named, such as most elements' outer s, or in no orbital, as between the atoms. Most metals' empty p shells aren't projected on, so their neighbours' counts and shares take in part of that weight.", "The d shell of Sc is wide enough to take in part of the neighbours' states, so its weight in the filled states and at the Fermi level can be too high."], "values": {"filled_shells": {"Sc 3d": {"electrons_per_atom": 1.8, "centre_eV": null, "lower_mark_eV": null, "upper_mark_eV": -0.4}, "Ti 3d": {"electrons_per_atom": 2.8, "centre_eV": -2.47, "lower_mark_eV": null, "upper_mark_eV": -0.7}, "Ge 4s": {"electrons_per_atom": 1.5, "centre_eV": -8.39, "lower_mark_eV": -11.1, "upper_mark_eV": -4.6}, "Ge 4p": {"electrons_per_atom": 3.0, "centre_eV": -2.66, "lower_mark_eV": null, "upper_mark_eV": -1.0}, "C 2p": {"electrons_per_atom": 3.4, "centre_eV": -2.67, "lower_mark_eV": -4.0, "upper_mark_eV": -1.6}}, "states_at_the_fermi_level_per_eV_per_atom": 0.41, "mean_states_per_eV_per_atom_in_ranges_from_the_fermi_level": {"−1.5 to 0 eV": 0.33, "−0.3 to 0 eV": 0.43, "0 to 0.3 eV": 0.35, "0 to 1.5 eV": 0.44}, "shares_at_the_fermi_level_percent": {"Sc 3d": 48, "Ti 3d": 30, "Ge 4p": 15, "C 2p": 3, "Ge 4s": 1, "the rest": 4}, "states_at_the_fermi_level_per_eV_per_atom_of_its_element": {"Sc 3d": 0.6, "Ti 3d": 0.73, "Ge 4s": 0.01, "Ge 4p": 0.24, "C 2p": 0.044}}, "structure": {"cell": {"a": 9.77, "b": 5.64, "c": 13.794, "beta": 103.9}, "sites": [["Sc", "8f", 0.1158, 0.0784, 0.096], ["Sc", "8f", 0.2149, 0.0862, 0.404], ["Ti", "8f", 0.0597, 0.4138, 0.9216], ["Ge", "4e", 0, 0.8586, 0.25], ["Ge", "8f", 0.1366, 0.4476, 0.2491], ["C", "4c", 0.25, 0.25, 0], ["C", "8f", 0.0785, 0.2646, 0.5]], "relaxed_in": "r²SCAN", "starting_structure": "a calculated one from the Open Quantum Materials Database"}, "ground_state": {"method": "r²SCAN", "program": "our DFT code", "energy_above_hull_meV_per_atom": 46, "magnetic_order": "none"}, "notes_on_the_results": {"notes": ["Part of Sc 3d lies far down, among the s bands, which pull its lower mark down to −7.7 eV, and can pull its centre too, which comes out at −2.48 eV, so neither is given as a value.", "Part of Ti 3d lies far down, among the s bands, which pull its lower mark down to −6.8 eV, so that isn't given as a value.", "Part of Ge 4p lies far down, among the s bands, which pull its lower mark down to −6.6 eV, so that isn't given as a value.", "Within 1.5 eV of the Fermi level the density of states, per eV and atom and averaged over about 0.1 eV, is highest (0.89) at the lower end of that range. Within 1.5 eV of the Fermi level it is lowest (0.060) at −0.50 eV."]}, "run_times": {"this_property": ["Our DFT code, r²SCAN single point with density of states (24 atoms, 8×8×8 k-mesh, 14×14×14 k-mesh for the density of states): 8.8 min on 16 vCPUs (Intel Xeon)."]}}